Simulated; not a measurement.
{"formula": "Ni9In2Sb", "space_group": "P4/mmm", "property": "Mössbauer parameters", "of": {"nucleus": "121Sb"}, "method": {"name": "r²SCAN", "program": "dft", "known_error": "In our tests its isomer shifts missed 16 measured ones by 0.5 mm/s on average, and its quadrupole couplings missed 83 measured ones of various elements, three of them Sb's, by 10% in the median."}, "notes": ["The parameters are for atoms at rest. Velocities are for the γ ray of 37.13 keV. The coupling is eQVzz, for the ground level's tabulated quadrupole moment Q of −543 mb (Stone, IAEA, INDC(NDS)-0833, 2021).", "The hyperfine field rests on the calculated magnetic order, leaves out its orbital and dipolar parts, and isn't given as a value. At Sb in Pd₂MnSb it was 15% too large (Phys. Rev. C 13, OSTI 7362589).", "The isomer shift is against InSb, from the density at the nucleus by a straight line that is fitted to the measured shifts of 16 sites. In our tests that line put InSb itself at +0.47 mm/s, and not at zero. How well it ranks similar crystals hasn't been tested.", "Spin–orbit coupling is left out, which can move the gradients at and beside In and Sb. In our tests it moved some heavy elements' by next to nothing, and Bi's in Bi₂Se₃ by over half.", "The gradients are those of the magnetic state, whose order, uneven filling of the orbitals or slight distortion can give a site a gradient or an asymmetry that the structure's symmetry forbids."], "caution": "The crystal's structure or ground state is in some doubt; see the notes after the results.", "values": {"sites": {"Sb": {"isomer_shift_mm_per_s": 2.82, "quadrupole_coupling_mm_per_s": -0.58, "Vzz_1e21_V_per_m2": 1.32, "asymmetry": 0, "Vzz_axis": "along c", "contact_hyperfine_field_T": null}}}, "structure": {"cell": {"a": 3.691, "c": 11.095}, "sites": [["Ni", "1a", 0, 0, 0], ["Ni", "2e", 0, 0.5, 0.5], ["Ni", "2g", 0, 0, 0.3317], ["Ni", "4i", 0, 0.5, 0.1643], ["In", "2h", 0.5, 0.5, 0.3336], ["Sb", "1c", 0.5, 0.5, 0]], "relaxed_in": "r²SCAN", "starting_structure": "a calculated one from the Alexandria database"}, "ground_state": {"method": "r²SCAN", "program": "dft", "energy_above_hull_meV_per_atom": 50, "magnetic_order": "antiferromagnetic", "kind_of_order_is_decided_in_this_method": false}, "notes_on_the_results": {"notes": ["At Sb the calculation gives a contact hyperfine field of zero.", "By Löwdin's projections, Sb's valence shell holds 1.62 s and 3.56 p electrons, of which the p orbital along the axis of Vzz holds 1.17 electrons, and the two across it 1.20 each on average. These counts move charge from anions to cations, so they compare only between sites with like neighbours, and to about 0.03 electron. In our tests an imbalance of under 0.2 electron followed the gradient poorly. In a few test crystals an s electron was worth about −19 mm/s of shift, and a p electron +1.", "The remaining notes are on the crystal's structure and ground state.", "The magnetic order is undecided, since the lowest states are too close to rank with confidence. DFT often gives a metal weak moments that the real one lacks, so this one's may not be real."]}, "run_times": {"this_property": ["r²SCAN single point with electric field gradients, 2 runs (24 atoms, spin-polarised): 2.6 min (392 k-points) and 3.6 min (576 k-points) on 16 vCPUs (AMD EPYC).", "r²SCAN single point (24 atoms, 392 k-points, spin-polarised): 3.0 min on 16 vCPUs (AMD EPYC).", "Together these used 2.5 vCPU-hours."]}}